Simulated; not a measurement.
{"formula": "Sr3Cu2Ge3", "space_group": "Cmcm", "property": "relaxed structure and formation energy", "method": {"name": "r²SCAN", "program": "dft", "known_error": "On alloys and other crystals with few anions or none in our tests, it missed measured formation enthalpies by 0.05 eV per atom and volumes by 1.5% on average. Its competing phases and elements may have used any of our builds. Put on one zero, their energies agreed within 0.13 meV per atom in nine of ten, but about one magnetic run in fifty ended in another state."}, "notes": ["A learned potential took the relaxation's first steps, and DFT finished it. No distortion of lower symmetry was looked for, except any that an order of spins or orbitals brings, so the crystal may be unstable against one.", "The hull is built from a list of measured and predicted phases of these elements, in the same method. Most of those were relaxed by a learned potential and then loosely by DFT, which in a few left the potential's cell as it was.", "In our tests the cohesive energies of 22 transition metals missed by 0.4 eV per atom on average, and a compound carries its elements' errors in proportion.", "The states at the Fermi level are averaged over about 0.1 eV.", "A label such as Sr1 counts that element's sites, in the structure's order.", "The formation energy is relative to fcc Sr (ferromagnetic in r²SCAN, unlike the real metal; the moments lower that metal by about 8 meV per Sr atom), fcc Cu and diamond Ge.", "Our list of phases has no other structure of this formula, so none was compared."], "values": {"formation_energy_eV_per_atom": -0.503, "energy_above_hull_meV_per_atom": 38, "cohesive_energy_eV_per_atom": 3.6, "band_gap_eV": 0.0, "states_at_fermi_level_per_eV_per_atom": 0.55, "unenhanced_sommerfeld_coefficient_mJ_per_K2_per_mol_of_atoms": 1.29, "density_g_per_cm3": 5.13, "volume_Å3_per_atom": 24.61, "magnetic_order": "none", "dimensions_of_bonding": 3, "is_polar": false, "nearest_neighbours_Å": {"Ge–Ge": 2.46, "Cu–Ge": 2.47, "Sr–Cu": 3.14, "Sr–Ge": 3.14}, "neighbours": {"Sr1": "4 Cu at 3.14 Å, 5 Ge (2 at 3.14, 2 at 3.21 and 1 at 3.37 Å) and 4 Sr at 4.04 Å", "Sr2": "7 Ge at 3.24 to 3.43 Å, 4 Cu (2 at 3.25, 1 at 3.37 and 1 at 3.44 Å) and 2 Sr at 4.04 Å", "Cu": "3 Ge (2 at 2.47 and 1 at 2.54 Å) and 6 Sr at 3.14 to 3.44 Å", "Ge1": "2 Cu at 2.54 Å (111° apart) and 7 Sr (2 at 3.21, 1 at 3.37 and 4 at 3.43 Å)", "Ge2": "1 Ge at 2.46 Å, 2 Cu at 2.47 Å and 6 Sr at 3.14 to 3.42 Å"}, "lowest_mixture_of_other_formulas": [{"formula": "SrGe", "space_group": "Cmcm", "share_of_atoms": 0.75, "formation_energy_eV_per_atom": -0.721, "structure_is_from": "the Materials Project"}, {"formula": "Cu", "share_of_atoms": 0.25}], "energy_above_that_mixture_meV_per_atom": 38}, "structure": {"cell": {"a": 4.243, "b": 11.557, "c": 16.06}, "sites": [["Sr", "4c", 0, 0.0532, 0.25], ["Sr", "8f", 0, 0.3484, 0.0945], ["Cu", "8f", 0, 0.3623, 0.6195], ["Ge", "4c", 0, 0.7616, 0.25], ["Ge", "8f", 0, 0.0738, 0.0551]], "relaxed_in": "r²SCAN", "before_relaxation": {"source": "a calculated one from the Alexandria database", "space_group": "Cmcm", "cell": {"a": 4.298, "b": 11.592, "c": 16.113}, "sites": [["Sr", "4c", 0, 0.0587, 0.25], ["Sr", "8f", 0, 0.3514, 0.0954], ["Cu", "8f", 0, 0.3586, 0.6183], ["Ge", "4c", 0, 0.7675, 0.25], ["Ge", "8f", 0, 0.0767, 0.0539]]}}, "notes_on_the_results": {"notes": ["The relaxed crystal is itself among the listed phases, one from Alexandria.", "No lower state came from starting with parallel or opposed spins."]}, "run_times": {"relaxation_and_ground_state": ["The learned potential PET-MAD, first guess at the structure, which DFT may not use (16 atoms): 15 s on 4 vCPUs (Intel Xeon).", "r²SCAN single point, 2 runs (16 atoms): 25 s (96 k-points, light settings) and 42 s (24 k-points, spin-polarised) on 4 vCPUs (Intel Xeon).", "r²SCAN single point, 8 runs: from 12 s to 46 s (both of those: 16 atoms, 96 k-points, spin-polarised, light settings) on 16 vCPUs, summing to 3.1 min.", "r²SCAN relaxation (16 atoms, 120 k-points, 6 steps): 13 s on 16 vCPUs (AMD EPYC).", "r²SCAN single point with band energies (16 atoms, 120 k-points, bands at 130 k-points): 31 s on 16 vCPUs (Intel Xeon).", "Together these used 67 vCPU-minutes."]}}